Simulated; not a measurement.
{"formula": "Na2PO3F", "space_group": "P2_12_12_1", "property": "orbital make-up of the electronic states", "method": {"name": "r²SCAN, with Löwdin's projections of the states", "program": "our DFT code", "known_error": "In our tests on 61 crystals, our DFT code and VASP agreed within 0.05 eV on a centre and 1 point on a share nine times in ten, but another choice of orbitals often changes a share by 10 to 60% of itself, and typically moves a centre by 0.1 eV, or by 0.3 for an early metal's d and 0.7 for a metal's p."}, "notes": ["Our DFT code projects the states on free atoms' orbitals, made orthogonal by Löwdin's method, and our own script averages over energy, so counts and shares are approximate.", "A shell's centre is the mean energy of the middle 80% of its filled states, over all its element's atoms, and its marks are the means around their 10% and 90% points. Its count includes its share of the bonds, so a formally empty shell has one too.", "What a shell has below the lowest energy that is counted, as in the 2s bands of N, O and F, is left out, so its count can be short.", "Energies are from the valence-band top, and states are counted down to −12 eV. A shell may have gaps between its marks, so its centre is a mean and needn't be a level. Weight in a distant band can pull a mark far out, and the centre too.", "The shares of the highest filled and the lowest empty state are means over any states that are degenerate with them. Those within 0.3 eV can differ, since a flatter band nearby can outweigh that state.", "The remaining notes are on the crystal's structure and ground state.", "The gap in r²SCAN is typically 20 to 30% too narrow, by our tests."], "caution": "Some of these results are doubtful; see the notes after them.", "values": {"filled_shells": {"P 3p": {"electrons_per_atom": 1.1, "centre_eV": -4.5, "lower_mark_eV": -7.1, "upper_mark_eV": -2.2}, "O 2p": {"electrons_per_atom": 5.1, "centre_eV": -2.15, "lower_mark_eV": -5.1, "upper_mark_eV": -0.4}, "F 2p": {"electrons_per_atom": 5.6, "centre_eV": -5.33, "lower_mark_eV": -8.3, "upper_mark_eV": -2.8}}, "shares_within_0.3_eV_of_the_valence_band_top_percent": {"O 2p": 98, "the rest": 1}, "shares_within_0.3_eV_of_the_conduction_band_bottom_percent": {"O 2p": 2, "the rest": 97}, "shares_of_the_highest_filled_state_percent": {"O 2p": 99, "the rest": 1}, "shares_of_the_lowest_empty_state_percent": {"O 2p": 1, "the rest": 99}}, "structure": {"cell": {"a": 5.39, "b": 6.883, "c": 18.934}, "sites": [["Na", "4a", 0.2194, 0.0597, 0.3098], ["Na", "4a", 0.24, 0.7759, 0.1344], ["Na", "4a", 0.2306, 0.4129, 0.4628], ["Na", "4a", 0.2449, 0.2882, 0.1226], ["P", "4a", 0.198, 0.473, 0.7899], ["P", "4a", 0.2475, 0.0254, 0.968], ["O", "4a", 0.0079, 0.0378, 0.4367], ["O", "4a", 0.0251, 0.9567, 0.9262], ["O", "4a", 0.0789, 0.9475, 0.7014], ["O", "4a", 0.1882, 0.3794, 0.3392], ["O", "4a", 0.2135, 0.5214, 0.2144], ["O", "4a", 0.2252, -0.002, 0.0467], ["F", "4a", 0.1856, 0.7314, 0.3185], ["F", "4a", 0.2429, 0.2585, 0.9589]], "relaxed_in": "r²SCAN", "starting_structure": "a calculated one from the Materials Project"}, "ground_state": {"method": "r²SCAN", "program": "our DFT code", "energy_above_hull_meV_per_atom": 15, "magnetic_order": "none"}, "notes_on_the_results": {"notes": ["The rest of the states lies in shells that aren't named, such as most elements' outer s, or in no orbital, as between the atoms. At the conduction-band bottom it is so large that the named shells are a poor description. Most metals' empty p shells aren't projected on, so their neighbours' counts and shares take in part of that weight."]}, "run_times": {"this_property": ["Our DFT code, r²SCAN single point with density of states (56 atoms, 60 k-points, 264-point k-mesh for the density of states): 3.7 min on 16 vCPUs (AMD EPYC)."]}}